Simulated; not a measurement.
{"formula": "ScPdIn2", "space_group": "I4/mmm", "property": "Bader charges", "method": {"name": "r²SCAN, with Bader's analysis of the density", "program": "our DFT code", "known_error": "In our tests on over 100 crystals, our DFT code's and VASP's mean charges of an element differed by 0.01 e in the median, and by about 0.3 e at most, in perchlorates, where our DFT code's match a calculation with all the electrons."}, "notes": ["Sites are numbered by element in the order of the structure's list, and are given only where an element's atoms differ by 0.05 e or more.", "A Bader charge is not an oxidation state: in a salt it's usually smaller, and in an alloy it also counts how the atoms share the space.", "Our own script averages the atoms' charges, and gives any maximum of the density on a bond between two like atoms of a non-metal or metalloid to those atoms.", "Electrons between the atoms, as in an electride, count as an atom's unless the density has a maximum there."], "values": {"mean_charges_e": {"Sc": 1.51, "Pd": -1.03, "In": -0.24}, "charges_of_unlike_sites_e": {"In1": -0.49, "In2": 0.01}, "mean_basin_volumes_Å3": {"Sc": 11.9, "Pd": 21.2, "In": 23.8}}, "structure": {"cell": {"a": 4.517, "c": 15.84}, "sites": [["Sc", "4e", 0, 0, 0.1372], ["Pd", "4d", 0, 0.5, 0.25], ["In", "4c", 0, 0.5, 0], ["In", "4e", 0, 0, 0.3515]], "relaxed_in": "r²SCAN", "starting_structure": "a calculated one from the Alexandria database"}, "ground_state": {"method": "r²SCAN", "program": "our DFT code", "energy_above_hull_meV_per_atom": 55, "magnetic_order": "none"}, "notes_on_the_results": {"notes": ["The remaining notes are on the crystal's structure and ground state.", "The crystal lies 55 meV per atom above another structure of this formula, one built by analogy with a form of TbPdIn₂, in space group I4mm."]}, "run_times": {"this_property": ["Our DFT code, r²SCAN single point with Bader charges (8 atoms, 512 k-points): 30 s on 4 vCPUs (Intel Xeon)."]}}